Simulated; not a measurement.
{"formula": "BaPdGa", "space_group": "P2_13", "property": "orbital make-up of the electronic states", "method": {"name": "r²SCAN, with Löwdin's projections of the states", "program": "our DFT code", "known_error": "In our tests on 61 crystals, our DFT code and VASP agreed within 0.05 eV on a centre and 1 point on a share nine times in ten, but another choice of orbitals often changes a share by 10 to 60% of itself, and typically moves a centre by 0.1 eV, or by 0.3 for an early metal's d and 0.7 for a metal's p."}, "notes": ["Our DFT code projects the states on free atoms' orbitals, made orthogonal by Löwdin's method, and our own script averages over energy, so counts and shares are approximate.", "A shell's centre is the mean energy of the middle 80% of its filled states, over all its element's atoms, and its marks are the means around their 10% and 90% points. Its count includes its share of the bonds, so a formally empty shell has one too.", "Energies are from the Fermi level, and states are counted down to −12 eV, or −17 for Ba 5p, Ga 4s and Ga 4p. A shell may have gaps between its marks, so its centre is a mean and needn't be a level. Weight in a distant band can pull a mark far out, and the centre too.", "Densities of states are of both spins, and are converged to about 5%, except beside narrow peaks and in dips. Those at the Fermi level are averaged over about 0.1 eV, so beside a steep edge they take in its tail.", "The rest of the states lies in shells that aren't named, such as most elements' outer s, or in no orbital, as between the atoms. Most metals' empty p shells aren't projected on, so their neighbours' counts and shares take in part of that weight.", "The empty d shell of Ba is projected on for the shares, and not for the counts.", "The d shell of Ba is wide enough to take in part of the neighbours' states, so its weight at the Fermi level can be too high.", "These states are calculated without spin–orbit coupling, which would split Ba 5p."], "structure": {"cell": {"a": 6.892}, "sites": [["Ba", "4a", 0.0962, 0.0962, 0.0962], ["Pd", "4a", 0.8361, 0.8361, 0.8361], ["Ga", "4a", 0.4016, 0.4016, 0.4016]], "relaxed_in": "r²SCAN", "starting_structure": "a calculated one from the Alexandria database"}, "values": {"filled_shells": {"Ba 5p": {"electrons_per_atom": 6.0, "centre_eV": -13.95, "lower_mark_eV": -14.2, "upper_mark_eV": -13.7}, "Pd 4d": {"electrons_per_atom": 9.4, "centre_eV": -3.14, "lower_mark_eV": -4.0, "upper_mark_eV": -2.5}, "Ga 4s": {"electrons_per_atom": 1.5, "centre_eV": -6.08, "lower_mark_eV": -7.1, "upper_mark_eV": -1.7}, "Ga 4p": {"electrons_per_atom": 2.5, "centre_eV": -1.89, "lower_mark_eV": -4.8, "upper_mark_eV": -0.2}}, "states_at_the_fermi_level_per_eV_per_atom": 0.64, "mean_states_per_eV_per_atom_in_ranges_from_the_fermi_level": {"−1.5 to 0 eV": 0.44, "−0.3 to 0 eV": 0.62, "0 to 0.3 eV": 0.75, "0 to 1.5 eV": 0.51}, "shares_at_the_fermi_level_percent": {"Ga 4p": 45, "Ba 5d": 32, "Pd 4d": 10, "Ga 4s": 3, "the rest": 10}, "states_at_the_fermi_level_per_eV_per_atom_of_its_element": {"Ba 5d": 0.62, "Pd 4d": 0.2, "Ga 4s": 0.06, "Ga 4p": 0.85}}, "ground_state": {"method": "r²SCAN", "program": "our DFT code", "energy_above_hull_meV_per_atom": 0, "magnetic_order": "none"}, "notes_on_the_results": {"notes": ["Within 1.5 eV of the Fermi level the density of states, per eV and atom and averaged over about 0.1 eV, is highest (1.06) at the upper end of that range. Within 1.5 eV of the Fermi level it is lowest (0.092) at −1.35 eV."]}, "run_times": {"this_property": ["Our DFT code, r²SCAN single point with density of states, 2 runs (12 atoms, 5×5×5 k-mesh, 10×10×10 k-mesh for the density of states): 30 to 33 s each on 16 vCPUs (AMD EPYC).", "Of these, the runs added for the analysis of the shells (methods run: r²SCAN) used 8.8 vCPU-minutes.", "Of these, the runs added for the analysis of the Fermi level (methods run: r²SCAN) used 8.0 vCPU-minutes.", "A calculation may also rest on runs that weren't added for it."]}}